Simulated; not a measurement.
{"formula": "Ca2ScPaS6", "space_group": "P2_1/c", "property": "relaxed structure and formation energy", "method": {"name": "r²SCAN", "program": "dft", "known_error": "On compounds of Pa to Cm in our tests, with or without rVV10, it missed over 50 measured formation enthalpies by 0.07 to 0.08 eV per atom and 147 volumes by 2.2% on average. Its competing phases and elements may have used any of our builds. Put on one zero, their energies agreed within 0.13 meV per atom in nine of ten, but about one magnetic run in fifty ended in another state."}, "notes": ["A learned potential took the relaxation's first steps, and DFT finished it. No distortion of lower symmetry was looked for, except any that an order of spins or orbitals brings, so the crystal may be unstable against one.", "The values with spin–orbit coupling rest on a further run, with no atom moved. All the others leave it out. With Pa to Cm we haven't tested the coupling's effect on the formation energy against measurement, and it can differ much between functionals and between programs.", "The hull is built from a list of measured and predicted phases of these elements, in the same method. Most of those were relaxed by a learned potential and then loosely by DFT, which in a few left the potential's cell as it was.", "In our tests the cohesive energies of 22 transition metals missed by 0.4 eV per atom on average, and a compound carries its elements' errors in proportion.", "In our tests the cohesive energies of Th to Cm missed by up to 1 eV per atom.", "A label such as S1 counts that element's sites, in the structure's order.", "Our list of phases has no other structure of this formula, so none was compared.", "Few compounds of Pa have been made, so a missing competing phase is likelier than usual.", "Protactinium has no stable isotope, so this crystal is radioactive.", "The gap in r²SCAN is typically 20 to 30% too narrow, by our tests.", "With spin–orbit coupling a gap in r²SCAN is usually too narrow, so it needn't be nearer the real one than the gap without."], "structure": {"cell": {"a": 6.643, "b": 7.172, "c": 11.729, "beta": 123.44}, "sites": [["Ca", "4e", 0.2135, 0.0886, 0.7457], ["Sc", "2a", 0, 0, 0], ["Pa", "2d", 0.5, 0, 0.5], ["S", "4e", 0.1159, 0.193, 0.4344], ["S", "4e", 0.2452, 0.6889, 0.432], ["S", "4e", 0.3754, 0.0434, 0.246]], "relaxed_in": "r²SCAN", "before_relaxation": {"source": "a calculated one from the Alexandria database", "space_group": "P2_1/c", "cell": {"a": 6.67, "b": 7.193, "c": 11.74, "beta": 123.34}, "sites": [["Ca", "4e", 0.2123, 0.0885, 0.7448], ["Sc", "2a", 0, 0, 0], ["Pa", "2d", 0.5, 0, 0.5], ["S", "4e", 0.1176, 0.1935, 0.4346], ["S", "4e", 0.2437, 0.69, 0.4313], ["S", "4e", 0.3743, 0.0424, 0.2458]]}}, "values": {"formation_energy_eV_per_atom": -2.142, "energy_above_hull_meV_per_atom": 11, "cohesive_energy_eV_per_atom": 5.37, "band_gap_eV": 2.17, "gap_is_direct": true, "least_direct_gap_eV": 2.17, "density_g_per_cm3": 3.91, "volume_Å3_per_atom": 23.32, "magnetic_order": "none", "formation_energy_with_spin_orbit_eV_per_atom": -2.149, "band_gap_with_spin_orbit_eV": 2.01, "least_direct_gap_with_spin_orbit_eV": 2.01, "dimensions_of_bonding": 3, "is_polar": false, "nearest_neighbours_Å": {"Sc–S": 2.56, "Pa–S": 2.62, "Ca–S": 2.84}, "neighbours": {"Ca": "8 S at 2.84 to 3.57 Å [1 more S at 4.08 Å]", "Sc": "6 S (2 at 2.56 and 4 at 2.59 Å) [ScS₆ octahedron]", "Pa": "6 S (2 at 2.62, 2 at 2.63 and 2 at 2.64 Å) [PaS₆ octahedron]", "S1": "1 Sc at 2.59 Å, 1 Pa at 2.62 Å and 3 Ca (1 at 2.87, 1 at 3.06 and 1 at 3.42 Å)", "S2": "1 Sc at 2.56 Å, 1 Pa at 2.64 Å and 3 Ca (1 at 2.88, 1 at 3.03 and 1 at 3.57 Å)", "S3": "1 Sc at 2.59 Å, 1 Pa at 2.63 Å and 2 Ca at 2.84 and 2.85 Å"}, "shortest_distances_of_other_pairs_Å": {"Ca–Sc": 3.81, "Ca–Pa": 3.87}, "lowest_mixture_of_other_formulas": [{"formula": "Pa2S5", "space_group": "C2/c", "share_of_atoms": 0.35, "formation_energy_eV_per_atom": -1.766, "structure_is_from": "Alexandria"}, {"formula": "CaSc2S4", "space_group": "Pnma", "share_of_atoms": 0.35, "formation_energy_eV_per_atom": -2.277, "structure_is_from": "the Materials Project"}, {"formula": "CaS", "space_group": "Fm-3m", "share_of_atoms": 0.3, "formation_energy_eV_per_atom": -2.461, "structure_is_from": "the Materials Project"}], "energy_above_that_mixture_meV_per_atom": 11}, "notes_on_the_results": {"notes": ["Through its 8 S, Ca shares faces with 1 Sc and 1 Pa, edges with 4 Ca, 2 Sc and 2 Pa, and corners with 6 Ca, 1 Sc and 1 Pa. Through its 6 S, Sc shares faces with 2 Ca, edges with 4 Ca, and corners with 2 Ca and 6 Pa. Through its 6 S, Pa shares faces with 2 Ca, edges with 4 Ca, and corners with 2 Ca and 6 Sc.", "The formation energy is relative to fcc Ca, hcp Sc (ferromagnetic in r²SCAN, unlike the real metal; the moments lower that metal by about 40 meV per Sc atom), tetragonal Pa and orthorhombic S₈.", "No moments survive from a start with parallel spins.", "The band gap is direct, at the zone-boundary point k = (0.5, 0, 0). Here k is in the reciprocal axes of the conventional cell."]}, "run_times": {"relaxation_and_ground_state": ["The learned potential PET-MAD, first guess at the structure, which DFT may not use (20 atoms): 14 s on 4 vCPUs (AMD EPYC).", "r²SCAN single point, 2 runs (20 atoms): 17 s (18 k-points) and 39 s (24 k-points, spin-polarised) on 4 vCPUs (Intel Xeon).", "r²SCAN single point (20 atoms, 90 k-points): 15 s on 16 vCPUs (Intel Xeon).", "r²SCAN relaxation (20 atoms, 24 k-points, 5 steps): 6 s on 16 vCPUs (AMD EPYC).", "r²SCAN single point with band energies, 2 runs (20 atoms, 24 k-points): 11 s (bands at 16 k-points) and 39 s (bands at 75 k-points) on 16 vCPUs (Intel Xeon).", "r²SCAN+SOC single point with band energies, 2 runs (20 atoms, 18 k-points): 22 s (bands at 12 k-points) and 27 s (with a search for the band edges over many further k-points) on 16 vCPUs (Intel Xeon).", "Together these used 37 vCPU-minutes."]}}